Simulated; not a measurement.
{"layers_of": "OH", "formula": "HO", "series": "Only the coverage changes.", "face": "tetragonal WSi₂(112)", "about": "Part of a network of reactions for the thermal atomic layer deposition of WSi2 on itself. The slab was cut from the crystal at rev-vdW-DF2's lattice (a = 3.226, c = 7.858 Å), and is 8.4 Å thick, with its lowest 57% of atoms held and Si outermost. In rev-vdW-DF2 it had the lowest surface energy of 19 endings of 9 low-index faces that aren't polar, each in its smallest cell, at chemical potentials midway between those of the film's equilibria with its two neighbouring solids. In rev-vdW-DF2's tests of this slab with Cl, CO and an adatom, a finer k-mesh than the energies' moved an energy of adsorption by up to 0.005 eV (0.3%), a wider cell (where the site was the same) by 0.04 eV (2.4%), and more held layers by 0.09 eV (5.5%), where the percentages are of those energies' mean size. Its outer atoms shift off their symmetric places, in patterns that lie within 0.02 eV a cell of one another. The film is taken to be this form of the crystal, though it may grow in another, or be amorphous.", "method": "Plane-wave PAW DFT in our DFT code. rev-vdW-DF2 made the structures and vibrations, from starts that learned potentials proposed, and r²SCAN+rVV10, optB88-vdW and RPBE are single points on those structures. optB88-vdW is close kin to rev-vdW-DF2, so their agreement shows little. RPBE has no dispersion, so it binds large fragments too weakly, to the slab and to each other. A star marks what is adsorbed. Energies are electronic, with no zero-point energy unless they say so. PET-MAD ran with D3 dispersion. The slab is W24Si60, with its lowest 48 atoms held, in a cell of 1.24 nm² by 25 Å, with a dipole correction. Its k-mesh is 2×2 shifted for structures and 3×3 for energies, which are extrapolated from a Gaussian smearing of 0.2 eV. Each energy had a search for lower electronic states. rev-vdW-DF2's also tested for a magnet, and the other methods have spin only where it found one. Each layer is the lowest that was found with every copy whole and touching the slab, and with no atom of the slab over about 1.8 Å from its site. It has to repeat with the cell, so an order that doesn't fit is missed. Copies may not come within bonding distance, of about 1.25 single bonds, except by metal, Si or B atoms, or as bare P. Nothing here tests a layer against breaking up, or against a compound of the film.", "known_errors": ["Against 9 binding energies of H, O and small molecules on Ru, Rh and Ir, derived from measurements, the mean absolute error was 0.33 eV (29% of the mean size) in rev-vdW-DF2, 0.49 (43%) in r²SCAN+rVV10, 0.33 (29%) in optB88-vdW and 0.29 (25%) in RPBE. In rev-vdW-DF2, all of them were too strong. RPBE's error is mostly that of NH₃ and two alkanes, which it binds too weakly or not at all. In rev-vdW-DF2, 7 differences between them of over 0.2 eV (0.61 on average) were 25% off, and 100% had the right sign. So rev-vdW-DF2 missed our pass mark (0.2 eV and 25%, with differences under 50% off and 85% right in sign). Trends between faces are barely tested. No measured case had a halogen, a precursor or a large ligand, or was on Mo or a compound.", "Against the 7 densest layers seen in vacuum on Ru and Rh, the mean absolute error was 0.10 of a layer (17% of the mean size) in rev-vdW-DF2, 0.14 (23%) in r²SCAN+rVV10, 0.10 (17%) in optB88-vdW and 0.08 (14%) in RPBE. Ours end where one more molecule binds by under 30 kT, partly at assumed temperatures, and Cl's and Br's were 56% and 31% too dense in rev-vdW-DF2, though slow sticking may limit the measured ones. Against 2 measured falls of binding with coverage on Ru, the mean absolute error was 0.18 eV (41% of the mean size) in rev-vdW-DF2, 0.15 (34%) in r²SCAN+rVV10, 0.18 (40%) in optB88-vdW and 0.07 (16%) in RPBE. So rev-vdW-DF2 met our pass mark (20% in the layers, and 0.2 eV and 50% in the falls). No measured case was of a large ligand, or on Mo or a compound.", "For 42 random fragments and faces, a search twice as long from another seed differed by 0.010 eV a copy on average over 216 counts (4% of their mean change with coverage), and 0.24 at worst, where no atom of the slab had moved by over 0.8 Å. Where one had, it was 0.037 eV a copy on average over 69 counts (11% of their mean change with coverage), and 0.23 at worst.", "In 54 random cases with no spin in the narrower cells, VASP's r²SCAN+rVV10 gave the changes in a copy's mean energy with coverage within 0.011 eV of this program's on average (2.4% of their mean size), and 0.05 eV at worst."], "search": "At each count the learned potential PET-MAD began 80 to 96 relaxations, of ordered and random arrangements and of changes to the lowest. Another learned potential also ranked the lowest, with short anneals. DFT relaxed up to 4 of each count, and a lower one may exist.", "reaction": "H2O(g) → OH* + 0.5 H2(g)", "how_to_read": "A further copy's energy is the mean for those added since the row before. Structures have z from the clean slab's highest atom. Distances between copies leave out H. Only the last listed copy vibrates, with everything else still, and it needn't be a typical one.", "clean_face_in_rev-vdW-DF2": {"sides_Å": [[12.88, 0.0], [-3.26, 9.66]], "repeats_of_its_smallest_cell": 6, "work_function_eV": 4.63, "highest_atoms_Å": "Si 4.67 4.68 -1.62; Si 7.90 1.46 -1.62; Si 11.11 4.68 -1.62; Si 1.46 1.46 -1.62; Si 1.44 7.89 -1.62; Si 7.88 7.90 -1.62; W 7.12 3.92 -1.21; W 10.36 0.70 -1.21; W 0.68 3.92 -1.21; W 3.92 0.70 -1.21; W 3.89 7.14 -1.21; W 10.33 7.14 -1.21; Si 6.29 6.27 -0.50; Si 9.53 3.05 -0.50; Si -0.15 6.27 -0.50; Si 3.09 3.05 -0.50; Si 3.06 9.49 -0.50; Si 9.50 9.49 -0.50; Si 5.70 2.22 0.00; Si 5.67 8.66 0.00; Si 12.14 2.22 0.00; Si -0.76 8.66 0.00; Si 2.47 5.44 0.00; Si 8.91 5.44 0.00"}, "layers": [{"copies": 1, "per_nm²": 0.8, "each_further_copy_eV": {"rev-vdW-DF2": -1.39, "r²SCAN+rVV10": -1.54, "optB88-vdW": -1.45, "RPBE": -1.14, "range": "0.40 eV, 29% of their mean size (0.15 eV without RPBE)", "signs": "agree"}, "in_rev-vdW-DF2": {"copies_by_their_bonds": {"O to 1 Si": 1}, "bonds_to_the_slab_Å": {"O–Si": "1.67"}, "mean_bader_charge_e": -0.81, "work_function_eV": 4.58, "largest_move_of_a_slab_atom_Å": 0.12, "the_last_copy's_wavenumbers_cm-1": "128 145 327 639 810 3678", "structure_Å": "O -0.79 2.32 1.78; H -1.39 1.68 2.20"}}, {"copies": 3, "per_nm²": 2.4, "each_further_copy_eV": {"rev-vdW-DF2": -1.38, "r²SCAN+rVV10": -1.49, "optB88-vdW": -1.44, "RPBE": -1.13, "range": "0.36 eV, 26% of their mean size (0.11 eV without RPBE)", "signs": "agree"}, "mean_of_all_copies_eV": {"rev-vdW-DF2": -1.38, "r²SCAN+rVV10": -1.5, "optB88-vdW": -1.44, "RPBE": -1.13}, "in_rev-vdW-DF2": {"copies_by_their_bonds": {"O to 1 Si": 3}, "bonds_to_the_slab_Å": {"O–Si": "1.67"}, "to_the_nearest_other_copy_Å": "4.50 to 4.54", "mean_bader_charge_e": -0.81, "work_function_eV": 4.55, "largest_move_of_a_slab_atom_Å": 0.31, "the_last_copy's_wavenumbers_cm-1": "128 144 322 638 811 3680", "structure_Å": "O 5.55 2.37 1.77; H 4.91 1.77 2.19; O -0.86 8.82 1.78; H -1.46 8.18 2.21; O -0.84 2.35 1.77; H -1.45 1.73 2.20"}}, {"copies": 6, "per_nm²": 4.8, "each_further_copy_eV": {"rev-vdW-DF2": -1.33, "r²SCAN+rVV10": -1.42, "optB88-vdW": -1.4, "RPBE": -1.08, "range": "0.34 eV, 26% of their mean size (0.09 eV without RPBE)", "signs": "agree"}, "mean_of_all_copies_eV": {"rev-vdW-DF2": -1.35, "r²SCAN+rVV10": -1.46, "optB88-vdW": -1.42, "RPBE": -1.11}, "in_rev-vdW-DF2": {"copies_by_their_bonds": {"O to 1 Si": 6}, "bonds_to_the_slab_Å": {"O–Si": "1.67"}, "to_the_nearest_other_copy_Å": "4.54", "mean_bader_charge_e": -0.81, "work_function_eV": 4.58, "largest_move_of_a_slab_atom_Å": 0.22, "the_last_copy's_wavenumbers_cm-1": "122 143 321 631 836 3673", "structure_Å": "O 2.25 5.51 1.77; H 2.86 6.13 2.21; O 5.45 8.73 1.77; H 6.06 9.35 2.21; O -0.89 8.81 1.78; H -1.52 8.20 2.20; O 5.57 2.37 1.78; H 4.94 1.76 2.20; O 8.78 5.59 1.78; H 8.15 4.98 2.20; O 11.92 2.29 1.77; H 12.53 2.91 2.21"}}, {"copies": 9, "per_nm²": 7.2, "mean_of_all_copies_eV": {"rev-vdW-DF2": -1.2, "r²SCAN+rVV10": -1.33, "optB88-vdW": -1.28, "RPBE": -0.85}, "in_rev-vdW-DF2": {"copies_by_their_bonds": {"O to 1 Si": 6, "O to 1 Si and 1 W": 2, "O to 2 Si": 1}, "bonds_to_the_slab_Å": {"O–Si": "1.66 to 1.84", "O–W": "2.31 to 2.32"}, "to_the_nearest_other_copy_Å": "2.57 to 3.59", "mean_bader_charge_e": -0.82, "work_function_eV": 3.96, "largest_move_of_a_slab_atom_Å": 1.13, "the_last_copy_is_bonded": "O to 1 Si", "the_last_copy's_wavenumbers_cm-1": "122 143 217 611 801 3701", "structure_Å": "O -0.72 2.40 1.81; H -1.34 1.80 2.27; O 1.87 4.45 2.27; H 1.24 3.73 2.44; O 0.45 6.38 1.02; H 0.30 7.21 1.55; O 3.03 6.18 0.71; H 3.73 6.00 1.37; O -0.90 8.62 1.73; H -0.47 9.35 2.21; O 7.91 4.78 2.21; H 7.24 4.09 2.37; O 5.60 2.61 1.77; H 4.90 2.17 2.28; O 9.37 6.24 0.68; H 9.82 6.34 1.54; O 5.29 8.76 1.78; H 5.96 9.26 2.28"}}, {"copies": 12, "per_nm²": 9.6, "mean_of_all_copies_eV": {"rev-vdW-DF2": -1.14, "r²SCAN+rVV10": -1.26, "optB88-vdW": -1.22, "RPBE": -0.74}, "in_rev-vdW-DF2": {"copies_by_their_bonds": {"O to 1 Si": 7, "O to 2 Si": 3, "O to 1 Si and 1 W": 2}, "bonds_to_the_slab_Å": {"O–Si": "1.66 to 1.85", "O–W": "2.31 to 2.35"}, "to_the_nearest_other_copy_Å": "2.51 to 3.21", "mean_bader_charge_e": -0.83, "work_function_eV": 4.09, "largest_move_of_a_slab_atom_Å": 1.1, "the_last_copy_is_bonded": "O to 1 Si", "the_last_copy's_wavenumbers_cm-1": "152 183 423 583 839 3649", "structure_Å": "O 8.63 8.47 1.66; H 7.67 8.52 1.91; O 2.87 6.33 0.76; H 2.39 7.10 1.13; O 7.60 5.09 2.25; H 6.91 4.42 2.42; O 9.38 6.23 0.74; H 9.04 7.02 1.29; O 3.22 3.78 0.97; H 4.06 3.67 1.50; O 0.33 0.89 0.82; H 1.32 0.94 0.75; O 5.47 2.44 1.75; H 5.03 1.70 2.20; O 1.18 5.02 2.25; H 0.40 4.44 2.34; O -1.07 2.86 1.78; H -1.21 2.14 2.42; O -0.58 8.59 1.82; H -1.11 7.91 2.27; O 9.56 3.68 1.04; H 10.45 3.57 1.53; O 9.03 -1.06 1.83; H 8.61 -1.84 2.23"}}, {"copies": 15, "per_nm²": 12.1, "mean_of_all_copies_eV": {"rev-vdW-DF2": -1.08, "r²SCAN+rVV10": -1.2, "optB88-vdW": -1.17, "RPBE": -0.66}, "in_rev-vdW-DF2": {"copies_by_their_bonds": {"O to 1 Si": 9, "O to 1 Si and 1 W": 3, "O to 2 Si": 3}, "bonds_to_the_slab_Å": {"O–Si": "1.67 to 1.89", "O–W": "2.27 to 2.42"}, "to_the_nearest_other_copy_Å": "2.46 to 2.90", "mean_bader_charge_e": -0.82, "work_function_eV": 4.2, "largest_move_of_a_slab_atom_Å": 1.43, "the_last_copy_is_bonded": "O to 2 Si", "the_last_copy's_wavenumbers_cm-1": "228 383 434 527 930 3521", "structure_Å": "O 2.85 6.04 0.81; H 2.45 6.84 1.28; O 5.10 7.78 2.22; H 4.44 7.08 2.36; O 7.52 5.05 2.24; H 6.93 5.82 2.35; O 6.34 9.47 0.75; H 7.12 9.07 1.25; O 5.27 2.76 1.77; H 5.95 3.38 2.11; O 2.55 3.70 2.12; H 3.50 3.46 2.05; O 1.98 8.33 1.70; H 1.02 8.28 1.92; O 9.39 6.21 0.68; H 9.10 7.01 1.21; O 0.55 5.18 2.08; H 0.87 5.17 3.00; O 9.40 3.63 1.10; H 10.36 3.49 1.55; O -4.24 8.59 1.48; H -3.79 9.02 2.23; O -0.76 8.49 1.80; H -0.72 9.39 2.17; O -1.19 2.96 1.73; H -0.61 3.73 1.97; O 0.41 0.97 0.85; H 1.37 1.15 0.65; O 7.11 0.21 0.90; H 7.05 0.77 1.70"}}, {"copies": 16, "per_nm²": 12.9, "mean_of_all_copies_eV": {"rev-vdW-DF2": -0.99, "r²SCAN+rVV10": -1.11, "optB88-vdW": -1.1, "RPBE": -0.55}, "in_rev-vdW-DF2": {"copies_by_their_bonds": {"O to 1 Si": 10, "O to 1 Si and 1 W": 6}, "bonds_to_the_slab_Å": {"O–Si": "1.65 to 1.75", "O–W": "2.24 to 2.30"}, "to_the_nearest_other_copy_Å": "2.53 to 2.66", "mean_bader_charge_e": -0.81, "work_function_eV": 3.95, "largest_move_of_a_slab_atom_Å": 1.57, "the_last_copy_is_bonded": "O to 1 Si", "the_last_copy's_wavenumbers_cm-1": "213 222 445 569 902 3622", "structure_Å": "O 3.10 -0.07 0.70; H 3.75 0.10 1.43; O -1.28 7.67 2.10; H -2.05 8.13 2.50; O 10.71 2.01 2.11; H 11.11 2.05 3.00; O -0.16 3.18 0.72; H -0.68 3.93 1.16; O 9.40 6.33 0.67; H 8.42 6.50 0.55; O 9.57 -0.20 0.74; H 9.08 0.47 1.32; O 4.63 4.67 1.86; H 4.91 5.59 2.12; O -1.73 4.90 1.94; H -1.50 5.85 2.12; O 5.23 1.06 2.15; H 5.39 1.21 3.09; O 2.07 4.24 2.26; H 1.28 3.77 1.92; O 5.17 7.51 2.11; H 5.68 7.98 2.80; O 7.87 1.34 2.08; H 8.37 2.17 2.29; O 2.95 6.28 0.70; H 1.99 6.53 0.63; O 8.58 4.31 2.27; H 7.71 4.13 1.85; O 6.40 3.12 0.78; H 5.65 3.68 1.18; O 0.07 0.86 1.90; H 1.00 1.00 1.62"}}, {"copies": 18, "per_nm²": 14.5, "mean_of_all_copies_eV": {"rev-vdW-DF2": -0.97, "r²SCAN+rVV10": -1.08, "optB88-vdW": -1.07, "RPBE": -0.52}, "in_rev-vdW-DF2": {"copies_by_their_bonds": {"O to 1 Si": 11, "O to 1 Si and 1 W": 6, "O to 2 Si": 1}, "bonds_to_the_slab_Å": {"O–Si": "1.67 to 1.84", "O–W": "2.26 to 2.34"}, "to_the_nearest_other_copy_Å": "2.51 to 2.61", "mean_bader_charge_e": -0.81, "work_function_eV": 3.6, "largest_move_of_a_slab_atom_Å": 1.75, "the_last_copy_is_bonded": "O to 2 Si", "the_last_copy's_wavenumbers_cm-1": "220 375 468 596 900 3317", "structure_Å": "O 10.85 1.87 2.08; H 11.15 1.95 3.00; O -1.54 7.99 2.26; H -2.23 7.32 2.40; O -0.02 3.11 0.77; H 0.50 3.76 1.39; O -0.10 9.47 0.75; H 0.61 9.07 1.31; O 6.32 9.68 0.76; H 6.81 10.28 1.41; O 9.46 6.22 0.80; H 10.23 5.65 1.09; O 1.44 4.81 2.05; H 2.31 4.34 2.05; O 4.98 1.25 2.27; H 4.60 1.68 3.05; O 7.01 6.32 1.93; H 7.17 6.11 2.87; O 4.06 3.54 1.75; H 4.31 4.41 1.38; O 1.21 7.48 2.27; H 0.29 7.51 2.63; O 11.13 4.49 2.09; H 10.24 4.46 2.53; O 4.69 8.05 2.04; H 5.53 7.52 1.97; O 7.67 1.05 2.18; H 6.73 1.02 2.51; O 8.49 4.33 2.31; H 8.22 3.40 2.33; O 3.10 6.45 0.79; H 3.64 7.04 1.43; O 6.37 2.97 0.74; H 7.05 2.31 1.06; O 0.64 0.34 0.84; H 0.77 1.31 0.99"}}], "denser_layers": "With 24 copies DFT's relaxations left no such layer: two copies came within bonding distance (1 start). So the last row is where the search ended, and a real layer may saturate before or after it.", "unevenness": "In rev-vdW-DF2 these counts lie above patches of a thinner and a denser layer: 16 (0.78 eV a cell). Either the copies gather into islands, or the denser layer rebuilds the face, or the cell or the search missed a lower arrangement.", "lower_structures": ["In rev-vdW-DF2, with 16 in the cell, a start in which two copies came within bonding distance ended 0.59 eV a cell lower, so that layer is at best metastable."], "whether_the_methods_agree_on_further_copies": {"margin_eV": 0.05, "on_each_member's_sign": {"agree": 3, "disagree": 0}, "on_each_pair's_order": {"agree": 1, "disagree": 0, "too_close_to_tell": 2}}, "doubts": ["Some of these results are doubtful; see the notes after them."], "notes_on_the_results": {"doubts": ["With 9, 12, 15, 16, 18 in the cell, atoms of the slab move by up to 1.8 Å, which the listed structures don't show. So those energies include a lifting of atoms or a rebuilding of the face, which wasn't searched for itself. They can lie several eV a cell above the lowest, so no further copy's energy is listed between such a row and the next."]}, "run_times": ["a search for a fragment's layers with the learned potential PET-MAD (142 atoms): 5,472 s on 16 vCPUs (AMD EPYC).", "anneals by molecular dynamics, and relaxations with a learned potential, and not DFT, 9 runs (86 to 132 atoms): 105 to 137 s each on one shared H100.", "relaxations with a learned potential, and not DFT, 9 runs (86 to 132 atoms): 1 to 3 s each on one shared H100.", "rev-vdW-DF2 relaxation of a slab in our DFT code, 33 runs (84 to 132 atoms): 26 to 883 s each on 16 vCPUs (AMD EPYC).", "rev-vdW-DF2 single point on a slab in our DFT code, with a search for lower electronic states, 10 runs (84 to 120 atoms): 16 to 410 s each on 16 vCPUs (AMD EPYC).", "r²SCAN+rVV10 single point on a slab in our DFT code, with a search for lower electronic states, 9 runs (84 to 120 atoms): 82 to 209 s each on 16 vCPUs (AMD EPYC).", "optB88-vdW single point on a slab in our DFT code, with a search for lower electronic states, 9 runs (84 to 120 atoms): 29 to 76 s each on 16 vCPUs (AMD EPYC, Intel Xeon).", "RPBE single point on a slab in our DFT code, with a search for lower electronic states, 9 runs (84 to 120 atoms): 19 to 59 s each on 16 vCPUs (AMD EPYC).", "rev-vdW-DF2 force constants of an adsorbate by finite differences in our DFT code, 8 runs (86 to 120 atoms): 205 to 275 s each on 16 vCPUs (AMD EPYC)."]}